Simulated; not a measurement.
{"formula": "TiV3Al2", "space_group": "P4/nmm", "property": "magnetocrystalline anisotropy and orbital moments", "method": {"name": "r²SCAN with spin–orbit coupling, in the projected form, by second variation, summed by tetrahedra, without the spins' canting", "program": "dft", "known_error": "On 20 ferromagnetic metals in our tests, given their measured structures and orders, it had the measured easy direction for 16 and the anisotropy constant within a factor of two for 10, but another order can reverse its sign. r²SCAN has no unique form for spins that can tilt. On 60 random magnets with small cells, in the DFT code but with smearing, older PAW data and coarser k-meshes, the spin–orbit part in its multicollinear form, which we trust less, differed from the projected form's by a median of 21%, and had the other sign for 6."}, "notes": ["In the calculated order, spins are opposed in all of the V1–V2 pairs at 2.61 Å and in all of the V2–V2 pairs at 3.09 Å. An element's sites are numbered as they come in the structure. The real crystal's pattern can be another.", "The anisotropy is for 0 K, and includes the dipolar energy. We haven't tested the orbital moments against measurements.", "The remaining notes are on the crystal's structure and ground state.", "r²SCAN can give a metal moments that are too large, or that the real one lacks, and can choose the wrong order.", "r²SCAN's large moments on V made several metals' volumes over 5% too large in our tests."], "values": {"anisotropy_constant_MJ_per_m3": -0.15, "anisotropy_energy_meV_per_magnetic_atom": -0.028, "easy_plane_at_right_angles_to": "c", "direction_is_clear_of_the_k_point_error": true, "orbital_moments_μB": {"spins along c": {"Ti": -0.012, "V1": -0.012, "V2": -0.018}, "spins along a": {"Ti": -0.01, "V1": -0.017, "V2": -0.02}}}, "structure": {"origin_choice": 2, "cell": {"a": 4.487, "c": 8.996}, "sites": [["Ti", "2c", 0.25, 0.25, 0.1739], ["V", "2c", 0.25, 0.25, 0.8198], ["V", "4f", 0.75, 0.25, 0.3283], ["Al", "2a", 0.75, 0.25, 0], ["Al", "2c", 0.25, 0.25, 0.5045]], "relaxed_in": "r²SCAN", "starting_structure": "a calculated one from the Alexandria database"}, "ground_state": {"method": "r²SCAN", "program": "dft", "energy_above_hull_meV_per_atom": 85, "magnetic_order": "antiferromagnetic"}, "notes_on_the_results": {"notes": ["Spin–orbit coupling is added to the collinear state by second variation. In r²SCAN the spin moments within atomic spheres are Ti ±0.61, V1 ±1.30, V2 ±1.66 μB. The magnetic atoms are taken to be those of V1 and V2.", "The spins lie in the plane at right angles to c. Along c they cost 0.0279 meV per magnetic atom more, so K = −0.148 MJ/m³, to within about 0.003 from the k-points and how they are summed.", "In meV per magnetic atom, the energy along a less that along c is made of −0.0061 from spin–orbit coupling in second variation with smearing, +0.0000 from removing the smearing and −0.0217 from the dipolar fields between the atoms (without a sample's shape). Half the change in each element's spin–orbit energy is Ti −0.0011, V −0.0055, Al +0.0007. That splits what two elements cause together equally between them, and would add up to the first part if second order were exact.", "Orbital moments are means over a site's atoms, projected on orthogonalised (Löwdin) atomic orbitals, in second variation, and positive where parallel to the atom's spin.", "The dipolar part is summed over the spin density of the run without spin–orbit coupling. It leaves out each atom's field on itself, taking an atom to be all the points that lie nearest to it. With touching spheres as the atoms, it would be −0.0215 meV per magnetic atom, in place of −0.0217.", "In its projected form, r²SCAN sees the spin density only along the direction that is being tested, so a tilt of the spins away from that direction has no exchange field. Symmetry lets the spins cant when they lie along some of these directions. The projected form leaves out the energy of that canting, which can exceed the whole anisotropy, and reverse its sign.", "The finest k-mesh has 1,152 points. The directions' energies are summed on it by tetrahedra, which have no smearing but converge more slowly with the k-mesh. The density, the spin and orbital moments and the elements' shares have a Gaussian smearing of 0.1 eV. The PAW data and the cutoff, of 429 eV, are the defaults of the DFT code."]}, "run_times": {"this_property": ["r²SCAN single point (24 atoms, 144 k-points, spin-polarised): 13 s on 8 vCPUs (Intel Xeon).", "NumPy and SciPy, dipolar sum over the spin density: 6 s on 8 vCPUs (Intel Xeon).", "r²SCAN single point with force-theorem magnetic anisotropy, continued from the converged state (24 atoms, 144 k-points, 1,152-point k-mesh for the non-self-consistent bands, spin-polarised): 2.5 min on 8 vCPUs (Intel Xeon).", "Together these used 22 vCPU-minutes."]}}